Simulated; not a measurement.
{"formula": "Y3Ru4Si12", "space_group": "Cmce", "property": "relaxed structure and formation energy", "method": {"name": "r²SCAN", "program": "dft", "known_error": "On alloys and other crystals with few anions or none in our tests, it missed measured formation enthalpies by 0.05 eV per atom and volumes by 1.5% on average. Its competing phases and elements may have used one too. Put on one zero, their energies agreed within 0.13 meV per atom in nine of ten, but about one magnetic run in fifty ended in another state."}, "notes": ["A learned potential took the relaxation's first steps, and DFT finished it. No distortion of lower symmetry was looked for, except any that an order of spins or orbitals brings, so the crystal may be unstable against one.", "The hull is built from a list of measured and predicted phases of these elements, in the same method. Most of those were relaxed by a learned potential and then loosely by DFT, which in a few left the potential's cell as it was.", "In our tests the cohesive energies of 22 transition metals missed by 0.4 eV per atom on average, and a compound carries its elements' errors in proportion.", "The states at the Fermi level are averaged over about 0.1 eV.", "A label such as Y1 counts that element's sites, in the structure's order.", "The formation energy is relative to hcp Y (ferromagnetic in r²SCAN, unlike the real metal; the moments lower it by about 40 meV per atom), hcp Ru and diamond Si.", "Our list of phases has no other structure of this formula, so none was compared."], "values": {"formation_energy_eV_per_atom": -0.661, "energy_above_hull_meV_per_atom": 6, "cohesive_energy_eV_per_atom": 5.59, "band_gap_eV": 0.0, "states_at_fermi_level_per_eV_per_atom": 0.2, "unenhanced_sommerfeld_coefficient_mJ_per_K2_per_mol_of_atoms": 0.48, "density_g_per_cm3": 5.52, "volume_Å3_per_atom": 15.97, "magnetic_order": "none", "dimensions_of_bonding": 3, "is_polar": false, "nearest_neighbours_Å": {"Ru–Si": 2.32, "Y–Si": 2.96}, "neighbours": {"Y1": "12 Si (2 at 3.02, 2 at 3.03 and 8 at 3.09 Å) and 6 Ru (2 at 3.12, 2 at 3.19 and 2 at 3.20 Å)", "Y2": "12 Si at 2.96 to 3.22 Å and 4 Ru (2 at 3.22 and 2 at 3.25 Å)", "Ru1": "5 Si (1 at 2.32 and 4 at 2.41 Å) and 5 Y (1 at 3.12, 2 at 3.22 and 2 at 3.25 Å)", "Ru2": "7 Si (1 at 2.37, 2 at 2.40 and 4 at 2.51 Å), 1 Ru at 2.92 Å and 2 Y at 3.19 and 3.20 Å", "Si1": "1 Ru at 2.32 Å, 4 Si at 2.46 Å and 4 Y (2 at 2.96 and 2 at 3.00 Å)", "Si2": "3 Ru (1 at 2.37 and 2 at 2.40 Å), 4 Si (2 at 2.61 and 2 at 2.62 Å) and 2 Y at 3.02 and 3.03 Å", "Si3 and Si4": "2 Ru at 2.41 to 2.51 Å, 4 Si at 2.46 to 2.66 Å and 3 Y at 3.09 to 3.22 Å [2 more Si at 3.12 to 3.14 Å]"}, "lowest_mixture_of_other_formulas": [{"formula": "Y5Ru4Si14", "space_group": "P2_1/c", "share_of_atoms": 0.726, "formation_energy_eV_per_atom": -0.721, "structure_is_by_analogy": true}, {"formula": "RuSi2", "space_group": "Cmce", "share_of_atoms": 0.253, "formation_energy_eV_per_atom": -0.566, "structure_is_from": "the Materials Project"}, {"formula": "Si", "share_of_atoms": 0.021}], "energy_above_that_mixture_meV_per_atom": 6}, "structure": {"cell": {"a": 18.462, "b": 8.107, "c": 8.111}, "sites": [["Y", "4a", 0, 0, 0], ["Y", "8e", 0.25, 0.2467, 0.25], ["Ru", "8d", 0.1689, 0, 0], ["Ru", "8f", 0, 0.127, 0.6273], ["Si", "8d", 0.2944, 0, 0], ["Si", "8f", 0, 0.1661, 0.3342], ["Si", "16g", 0.1171, 0.004, 0.7271], ["Si", "16g", 0.1171, 0.2271, 0.5053]], "relaxed_in": "r²SCAN", "before_relaxation": {"source": "a calculated one from the Materials Project", "space_group": "Cmce", "cell": {"a": 18.547, "b": 8.144, "c": 8.145}, "sites": [["Y", "4a", 0, 0, 0], ["Y", "8e", 0.25, 0.2464, 0.25], ["Ru", "8d", 0.169, 0, 0], ["Ru", "8f", 0, 0.1275, 0.6274], ["Si", "8d", 0.2953, 0, 0], ["Si", "8f", 0, 0.1668, 0.3333], ["Si", "16g", 0.1171, 0.0061, 0.7285], ["Si", "16g", 0.1171, 0.229, 0.507]]}}, "notes_on_the_results": {"notes": ["The relaxed crystal is itself among the listed phases, one from the Materials Project, and the Materials Project or the COD lists a sample in its space group.", "No lower state came from starting with parallel or opposed spins."]}, "run_times": {"relaxation_and_ground_state": ["The learned potential PET-MAD, first guess at the structure, which DFT may not use (38 atoms): 14 s on 4 vCPUs (AMD EPYC).", "r²SCAN single point, 12 runs: from 11 s (38 atoms, 3×3×3 k-mesh, spin-polarised) to 55 s (76 atoms, 36 k-points, spin-polarised, light settings) on 16 vCPUs (AMD EPYC), summing to 5.3 min.", "r²SCAN relaxation (38 atoms, 72 k-points, 5 steps): 25 s on 16 vCPUs (AMD EPYC).", "r²SCAN single point with band energies (38 atoms, 90 k-points, bands at 96 k-points): 45 s on 16 vCPUs (AMD EPYC).", "Together these used 1.7 vCPU-hours."]}}